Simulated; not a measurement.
{"formula": "Nd2Ti2O7", "space_group": "P2_1", "property": "band gap", "method": {"name": "HSE06, without phonons or spin–orbit coupling", "program": "our DFT code", "known_error": "In our tests on 35 oxides of early transition metals to which it gave over 4 eV, HSE06's gap was always wider than the measured one, mostly an edge of absorption, by 1.0 eV on average."}, "notes": ["Real 4f levels can lie within the gap, and absorb light below it.", "The remaining notes are on the crystal's structure and ground state.", "Nd is calculated as trivalent, with its 4f electrons held in the core, so their moment and levels are left out. Its PAW file is pslibrary's, regenerated with an added f projector that was set by agreement with VASP."], "structure": {"cell": {"a": 7.671, "b": 5.488, "c": 13.108, "beta": 98.49}, "sites": [["Nd", "2a", 0.1453, 0, 0.0718], ["Nd", "2a", 0.2293, 0.5975, 0.4106], ["Nd", "2a", 0.2815, 0.1091, 0.6211], ["Nd", "2a", 0.3509, 0.5688, 0.8826], ["Ti", "2a", 0.0315, 0.5936, 0.6197], ["Ti", "2a", 0.0728, 0.0679, 0.8204], ["Ti", "2a", 0.4144, 0.5601, 0.1743], ["Ti", "2a", 0.4719, 0.0953, 0.3777], ["O", "2a", 0.0224, 0.9109, 0.6831], ["O", "2a", 0.0431, 0.3355, 0.5196], ["O", "2a", 0.0781, 0.8008, 0.9058], ["O", "2a", 0.1164, 0.3984, 0.7276], ["O", "2a", 0.1301, 0.2849, 0.9286], ["O", "2a", 0.174, 0.6607, 0.195], ["O", "2a", 0.2228, 0.0422, 0.3908], ["O", "2a", 0.2729, 0.6843, 0.5921], ["O", "2a", 0.3272, 0.0033, 0.8062], ["O", "2a", 0.3734, 0.2776, 0.1116], ["O", "2a", 0.4094, 0.7684, 0.0587], ["O", "2a", 0.4326, 0.4148, 0.3186], ["O", "2a", 0.4673, 0.3363, 0.5214], ["O", "2a", 0.4972, 0.4025, 0.7305]], "relaxed_in": "r²SCAN", "starting_structure": "a measured one from the Crystallography Open Database"}, "values": {"band_gap_eV": 4.55, "gap_type": "direct", "valence_top_at": "Γ", "conduction_bottom_at": "Γ", "least_direct_gap_eV": 4.55}, "ground_state": {"method": "r²SCAN", "program": "our DFT code", "energy_above_hull_meV_per_atom": 0, "band_gap_eV": 3.38, "magnetic_order_without_4f_moments": "none"}, "run_times": {"this_property": ["Our DFT code, HSE06 single point with band energies (44 atoms, 12 k-points, bands at 6 k-points): 9.4 min on 16 vCPUs (AMD EPYC)."]}}